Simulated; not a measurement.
{"formula": "AlPSeS3", "space_group": "P1", "property": "spin–orbit splittings at the band edges", "method": {"name": "r²SCAN with spin–orbit coupling", "program": "dft", "known_error": "In our tests on 11 semiconductors with no atom heavier than tellurium, r²SCAN's split-off energies were typically 5% under the measured ones (in Carrier and Wei, arXiv:cond-mat/0403409), while its gaps are usually too narrow, and its spin splittings have had only one test against measurement (Sakano et al., arXiv:1205.3005)."}, "notes": ["The bands, and so the gap, were made self-consistent with spin–orbit coupling, with no atom moved.", "Coordinates of k are in the reciprocal axes of the conventional cell.", "The remaining notes are on the crystal's structure and ground state.", "The gap in r²SCAN is typically 20 to 30% too narrow, by our tests."], "structure": {"cell": {"a": 5.64, "b": 5.745, "c": 5.917, "alpha": 117.84, "beta": 118.35, "gamma": 89.97}, "sites": [["Al", "1a", 0, 0, 0], ["P", "1a", 0.256, 0.7638, 0.5078], ["Se", "1a", 0.8875, 0.4089, 0.2497], ["S", "1a", 0.1552, 0.0951, 0.7521], ["S", "1a", 0.3489, 0.8582, 0.2584], ["S", "1a", 0.5971, 0.6664, 0.7526]], "relaxed_in": "r²SCAN", "starting_structure": "a calculated one from the Open Quantum Materials Database"}, "values": {"r²SCAN_gap_without_the_coupling_eV": 2.35, "r²SCAN_gap_with_the_coupling_eV": 2.34, "valence_top_at": "zone-boundary point k = (0.5, −0.5, 0)", "conduction_bottom_at": "zone-boundary point k = (0, 0, 0.5)", "valence_spin_splitting_meV": 0, "valence_spin_splitting_coefficient_α_eV_Å": 0.07, "conduction_spin_splitting_meV": 0, "conduction_spin_splitting_coefficient_α_eV_Å": "under 0.05"}, "ground_state": {"method": "r²SCAN", "program": "dft", "energy_above_hull_meV_per_atom": 20, "magnetic_order": "none"}, "notes_on_the_results": {"notes": ["Without the coupling, neither edge is a threefold level that lies clear of the other bands, so no split-off energy is given.", "Spins at the valence edge: the band's two branches lie within 1 meV of each other. Near the zone-boundary point k = (0.5, −0.5, 0) they part by 2αk, with a linear coefficient α of 0.07 eV Å roughly along [0 3 1], under 0.05 roughly along [3 1 0], and next to nothing at right angles to both. The spins turn the opposite way to k as k goes round the point, in Dresselhaus's pattern. Their component along any one axis makes up at most 85% of their squared length, with each direction of k weighted by its splitting squared. Rashba's pattern makes up 14% of the spins' squared length, with the same weights.", "Spins at the conduction edge: the band's two branches lie within 1 meV of each other. Near the zone-boundary point k = (0, 0, 0.5) they have no splitting that is linear in k, or one with a coefficient under 0.05 eV Å. The fit gives about 0.043, which is too small to be resolved here."]}, "run_times": {"this_property": ["r²SCAN+SOC single point with band energies (6 atoms, 4×4×4 k-mesh, with a search for the band edges over many further k-points): 19 s on 16 vCPUs (AMD EPYC)."]}}